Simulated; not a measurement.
{"material": "amorphous Si₀.₇Sr₀.₃O₁.₇ on 4H-SiC", "family": "amorphous insulators on GaN and silicon carbide", "design": {"channel": "4H-SiC", "host": "Si", "guest": "Sr", "share": 0.3, "nitrogen": 0}, "what": "one periodic stack of amorphous Si₀.₇Sr₀.₃O₁.₇ and 4H-SiC(0001), with two interfaces", "formula": "Sr12C120H24O80Si148", "method": "Quenched from the melt with the learned potential PET-MAD, and partly relaxed in r²SCAN with the channel's inner planes held. The barriers use this stack's line-up, HSE06 edges for the channel, and dielectric-dependent PBE0 edges for the vibrating glass. The channel is two mirrored halves, whose backs are capped with hydrogen and face each other across a gap.", "check_against_measurements": {"summary": "Barriers for holes were compared with 18 photoemission values from three groups, mostly of simple oxides on GaN. A change of insulator within one group's values was 0.63 eV off, against 1.03 eV for predicting no change, but among the metal oxides alone it was hardly better than predicting no change. Barriers for electrons failed the same check (1.6 eV off, no better than no change), and oxynitrides, the interface's own dipole and the other properties are unchecked.", "properties": {"barrier for holes": {"bar": "missed, with an error in a change of 0.63 eV, where 0.5 was allowed and predicting no change gives 1.03", "least_change_taken_as_resolved": "0.65 eV"}}, "failed": {"barrier for electrons": "an error in a change of 1.63 eV, against a bar of 0.50 and 1.60 for predicting no change"}}, "known_limit": "Against 12 measured cases on GaN and SiC, ten of this method's conduction edges were within about 0.8 eV, as often high as low. MgO's was about 3 eV too low, and that of an oxide of Al and Ti 1.5 eV too high. So a change in the barrier for electrons between insulators was no better than predicting none.", "caveats": ["By our own rule, a cell is partly crystallised if its cations' strongest Bragg peak is over half a perfect crystal's. Glassy ones have 0.15 to 0.4 of it, and some lie between.", "The hybrid's gaps of these glasses can miss those of real films by about 2 eV either way. Silica's is 9.9 eV against a measured 8.9 (Afanas'ev and Stesmans, 2000), and MgO's barriers on GaN are 2.3 eV for holes and 0.1 for electrons, against a measured 1.2 and 2.8 (Supardan and colleagues, 2019)."], "against_photoemission": "This very pair wasn't compared. In the check's SiO₂ on 4H-SiC, the insulator's conduction edge over the channel's valence edge is 0.13 eV above one group's measured value, and the barrier for holes is 0.88 eV above one group's measured value. This design may miss by another amount.", "quench_ps": 13.8, "partly_crystallised": false, "strongest_bragg_peak_of_the_cations": 0.295, "barriers_ev": {"electrons": 2.205, "holes": 2.581}, "r2scan_gap_at_one_k_point_ev": 1.973, "largest_force_left_ev_angstrom": 0.098, "structure_from_learned_potential": {"lattice_angstrom": [[9.228, 5.328, 0.0], [-9.228, 5.328, 0.0], [0.0, 0.0, 47.709]], "sites_fractional": [["Si", 0.9954, 0.4972, 0.5726], ["Si", 0.1528, 0.8264, 0.5766], ["Si", 0.9959, 0.9978, 0.5723], ["Si", 0.1683, 0.3308, 0.5754], ["Si", 0.3276, 0.6673, 0.5753], ["Si", 0.331, 0.165, 0.5732], ["Si", 0.4958, 0.4969, 0.5744], ["Si", 0.6642, 0.8327, 0.5729], ["Si", 0.4964, 0.0001, 0.5754], ["Si", 0.6675, 0.3354, 0.5743], ["Si", 0.8273, 0.6634, 0.5712], ["Si", 0.8317, 0.1609, 0.5748], ["C", 0.1621, 0.6662, 0.5616], ["C", 0.326, 0.994, 0.5628], ["C", 0.1645, 0.1652, 0.5607], ["C", 0.3306, 0.5004, 0.562], ["C", 0.4963, 0.8331, 0.562], ["C", 0.4998, 0.3324, 0.561], ["C", 0.6598, 0.6638, 0.5609], ["C", 0.8299, 0.9981, 0.5594], ["C", 0.6657, 0.1663, 0.5625], ["C", 0.8304, 0.4975, 0.559], ["C", 0.9954, 0.8314, 0.5604], ["C", 0.9997, 0.3298, 0.5627], ["Si", 0.1661, 0.6672, 0.5218], ["Si", 0.3315, 0.9983, 0.5222], ["Si", 0.1663, 0.1668, 0.5213], ["Si", 0.3327, 0.5001, 0.522], ["Si", 0.4991, 0.8334, 0.5219], ["Si", 0.5004, 0.3335, 0.5215], ["Si", 0.6649, 0.6658, 0.5212], ["Si", 0.8327, 0.9999, 0.5208], ["Si", 0.6666, 0.1666, 0.5221], ["Si", 0.8327, 0.4992, 0.5206], ["Si", 1.0, 0.8331, 0.5212], ["Si", 0.0002, 0.3323, 0.522], ["C", 0.1667, 0.5, 0.5086], ["C", 0.3333, 0.8333, 0.5086], ["C", 0.1667, 1.0, 0.5086], ["C", 0.3333, 0.3333, 0.5086], ["C", 0.5, 0.6667, 0.5086], ["C", 0.5, 0.1667, 0.5086], ["C", 0.6667, 0.5, 0.5086], ["C", 0.8333, 0.8333, 0.5086], ["C", 0.6667, 1.0, 0.5086], ["C", 0.8333, 0.3333, 0.5086], ["C", 0.0, 0.6667, 0.5086], ["C", 0.0, 0.1667, 0.5086], ["Si", 0.1667, 0.5, 0.4689], ["Si", 0.3333, 0.8333, 0.4689], ["Si", 0.1667, 1.0, 0.4689], ["Si", 0.3333, 0.3333, 0.4689], ["Si", 0.5, 0.6667, 0.4689], ["Si", 0.5, 0.1667, 0.4689], ["Si", 0.6667, 0.5, 0.4689], ["Si", 0.8333, 0.8333, 0.4689], ["Si", 0.6667, 1.0, 0.4689], ["Si", 0.8333, 0.3333, 0.4689], ["Si", 0.0, 0.6667, 0.4689], ["Si", 0.0, 0.1667, 0.4689], ["C", 0.1667, 0.6667, 0.4556], ["C", 0.3333, 0.0, 0.4556], ["C", 0.1667, 0.1667, 0.4556], ["C", 0.3333, 0.5, 0.4556], ["C", 0.5, 0.8333, 0.4556], ["C", 0.5, 0.3333, 0.4556], ["C", 0.6667, 0.6667, 0.4556], ["C", 0.8333, 0.0, 0.4556], ["C", 0.6667, 0.1667, 0.4556], ["C", 0.8333, 0.5, 0.4556], ["C", 0.0, 0.8333, 0.4556], ["C", 0.0, 0.3333, 0.4556], ["Si", 0.1667, 0.6667, 0.4161], ["Si", 0.3333, 0.0, 0.4161], ["Si", 0.1667, 0.1667, 0.4161], ["Si", 0.3333, 0.5, 0.4161], ["Si", 0.5, 0.8333, 0.4161], ["Si", 0.5, 0.3333, 0.4161], ["Si", 0.6667, 0.6667, 0.4161], ["Si", 0.8333, 0.0, 0.4161], ["Si", 0.6667, 0.1667, 0.4161], ["Si", 0.8333, 0.5, 0.4161], ["Si", 0.0, 0.8333, 0.4161], ["Si", 0.0, 0.3333, 0.4161], ["C", 1.0, 0.5, 0.403], ["C", 0.1667, 0.8333, 0.403], ["C", 0.0, 0.0, 0.403], ["C", 0.1667, 0.3333, 0.403], ["C", 0.3333, 0.6667, 0.403], ["C", 0.3333, 0.1667, 0.403], ["C", 0.5, 0.5, 0.403], ["C", 0.6667, 0.8333, 0.403], ["C", 0.5, 1.0, 0.403], ["C", 0.6667, 0.3333, 0.403], ["C", 0.8333, 0.6667, 0.403], ["C", 0.8333, 0.1667, 0.403], ["Si", 1.0, 0.5, 0.3633], ["Si", 0.1667, 0.8333, 0.3633], ["Si", 0.0, 0.0, 0.3633], ["Si", 0.1667, 0.3333, 0.3633], ["Si", 0.3333, 0.6667, 0.3633], ["Si", 0.3333, 0.1667, 0.3633], ["Si", 0.5, 0.5, 0.3633], ["Si", 0.6667, 0.8333, 0.3633], ["Si", 0.5, 1.0, 0.3633], ["Si", 0.6667, 0.3333, 0.3633], ["Si", 0.8333, 0.6667, 0.3633], ["Si", 0.8333, 0.1667, 0.3633], ["C", 0.1667, 0.6667, 0.3501], ["C", 0.3333, 0.0, 0.3501], ["C", 0.1667, 0.1667, 0.3501], ["C", 0.3333, 0.5, 0.3501], ["C", 0.5, 0.8333, 0.3501], ["C", 0.5, 0.3333, 0.3501], ["C", 0.6667, 0.6667, 0.3501], ["C", 0.8333, 0.0, 0.3501], ["C", 0.6667, 0.1667, 0.3501], ["C", 0.8333, 0.5, 0.3501], ["C", 0.0, 0.8333, 0.3501], ["C", 0.0, 0.3333, 0.3501], ["H", 0.1667, 0.6667, 0.3277], ["H", 0.3333, 0.0, 0.3277], ["H", 0.1667, 0.1667, 0.3277], ["H", 0.3333, 0.5, 0.3277], ["H", 0.5, 0.8333, 0.3277], ["H", 0.5, 0.3333, 0.3277], ["H", 0.6667, 0.6667, 0.3277], ["H", 0.8333, 0.0, 0.3277], ["H", 0.6667, 0.1667, 0.3277], ["H", 0.8333, 0.5, 0.3277], ["H", 0.0, 0.8333, 0.3277], ["H", 0.0, 0.3333, 0.3277], ["Si", 0.0074, 0.5104, 0.9995], ["Si", 0.1697, 0.839, 0.0018], ["Si", 0.0066, 0.0056, 0.9985], ["Si", 0.1741, 0.3389, 0.9993], ["Si", 0.3386, 0.6693, 0.0009], ["Si", 0.3425, 0.1745, 0.0004], ["Si", 0.5058, 0.5051, 0.0012], ["Si", 0.6723, 0.8428, 0.9958], ["Si", 0.4953, 0.0, 0.9992], ["Si", 0.6782, 0.341, 0.9995], ["Si", 0.8411, 0.6736, 0.0005], ["Si", 0.8327, 0.1722, 0.9976], ["C", 0.1731, 0.6719, 0.0137], ["C", 0.3352, 0.0049, 0.0137], ["C", 0.1739, 0.1735, 0.0125], ["C", 0.3379, 0.5033, 0.0142], ["C", 0.5038, 0.8382, 0.012], ["C", 0.5096, 0.3404, 0.0131], ["C", 0.6727, 0.6744, 0.0116], ["C", 0.8372, 0.0074, 0.0113], ["C", 0.6658, 0.1679, 0.012], ["C", 0.8403, 0.5063, 0.0137], ["C", 0.0034, 0.8383, 0.0141], ["C", 0.0034, 0.3385, 0.0107], ["Si", 0.1675, 0.6671, 0.0531], ["Si", 0.3336, 0.0008, 0.0531], ["Si", 0.1677, 0.1678, 0.0523], ["Si", 0.3338, 0.5002, 0.0532], ["Si", 0.5012, 0.8346, 0.0522], ["Si", 0.5019, 0.3346, 0.0528], ["Si", 0.6681, 0.6688, 0.0521], ["Si", 0.8335, 0.0013, 0.0515], ["Si", 0.6663, 0.1663, 0.0522], ["Si", 0.8345, 0.501, 0.0529], ["Si", 0.0001, 0.8342, 0.053], ["Si", 0.0003, 0.3338, 0.0519], ["C", 0.1667, 0.5, 0.0659], ["C", 0.3333, 0.8333, 0.0659], ["C", 0.1667, 1.0, 0.0659], ["C", 0.3333, 0.3333, 0.0659], ["C", 0.5, 0.6667, 0.0659], ["C", 0.5, 0.1667, 0.0659], ["C", 0.6667, 0.5, 0.0659], ["C", 0.8333, 0.8333, 0.0659], ["C", 0.6667, 1.0, 0.0659], ["C", 0.8333, 0.3333, 0.0659], ["C", 0.0, 0.6667, 0.0659], ["C", 0.0, 0.1667, 0.0659], ["Si", 0.1667, 0.5, 0.1056], ["Si", 0.3333, 0.8333, 0.1056], ["Si", 0.1667, 1.0, 0.1056], ["Si", 0.3333, 0.3333, 0.1056], ["Si", 0.5, 0.6667, 0.1056], ["Si", 0.5, 0.1667, 0.1056], ["Si", 0.6667, 0.5, 0.1056], ["Si", 0.8333, 0.8333, 0.1056], ["Si", 0.6667, 1.0, 0.1056], ["Si", 0.8333, 0.3333, 0.1056], ["Si", 0.0, 0.6667, 0.1056], ["Si", 0.0, 0.1667, 0.1056], ["C", 0.1667, 0.6667, 0.1188], ["C", 0.3333, 0.0, 0.1188], ["C", 0.1667, 0.1667, 0.1188], ["C", 0.3333, 0.5, 0.1188], ["C", 0.5, 0.8333, 0.1188], ["C", 0.5, 0.3333, 0.1188], ["C", 0.6667, 0.6667, 0.1188], ["C", 0.8333, 0.0, 0.1188], ["C", 0.6667, 0.1667, 0.1188], ["C", 0.8333, 0.5, 0.1188], ["C", 0.0, 0.8333, 0.1188], ["C", 0.0, 0.3333, 0.1188], ["Si", 0.1667, 0.6667, 0.1583], ["Si", 0.3333, 0.0, 0.1583], ["Si", 0.1667, 0.1667, 0.1583], ["Si", 0.3333, 0.5, 0.1583], ["Si", 0.5, 0.8333, 0.1583], ["Si", 0.5, 0.3333, 0.1583], ["Si", 0.6667, 0.6667, 0.1583], ["Si", 0.8333, 0.0, 0.1583], ["Si", 0.6667, 0.1667, 0.1583], ["Si", 0.8333, 0.5, 0.1583], ["Si", 0.0, 0.8333, 0.1583], ["Si", 0.0, 0.3333, 0.1583], ["C", 1.0, 0.5, 0.1714], ["C", 0.1667, 0.8333, 0.1714], ["C", 0.0, 0.0, 0.1714], ["C", 0.1667, 0.3333, 0.1714], ["C", 0.3333, 0.6667, 0.1714], ["C", 0.3333, 0.1667, 0.1714], ["C", 0.5, 0.5, 0.1714], ["C", 0.6667, 0.8333, 0.1714], ["C", 0.5, 1.0, 0.1714], ["C", 0.6667, 0.3333, 0.1714], ["C", 0.8333, 0.6667, 0.1714], ["C", 0.8333, 0.1667, 0.1714], ["Si", 1.0, 0.5, 0.2111], ["Si", 0.1667, 0.8333, 0.2111], ["Si", 0.0, 0.0, 0.2111], ["Si", 0.1667, 0.3333, 0.2111], ["Si", 0.3333, 0.6667, 0.2111], ["Si", 0.3333, 0.1667, 0.2111], ["Si", 0.5, 0.5, 0.2111], ["Si", 0.6667, 0.8333, 0.2111], ["Si", 0.5, 1.0, 0.2111], ["Si", 0.6667, 0.3333, 0.2111], ["Si", 0.8333, 0.6667, 0.2111], ["Si", 0.8333, 0.1667, 0.2111], ["C", 0.1667, 0.6667, 0.2243], ["C", 0.3333, 0.0, 0.2243], ["C", 0.1667, 0.1667, 0.2243], ["C", 0.3333, 0.5, 0.2243], ["C", 0.5, 0.8333, 0.2243], ["C", 0.5, 0.3333, 0.2243], ["C", 0.6667, 0.6667, 0.2243], ["C", 0.8333, 0.0, 0.2243], ["C", 0.6667, 0.1667, 0.2243], ["C", 0.8333, 0.5, 0.2243], ["C", 0.0, 0.8333, 0.2243], ["C", 0.0, 0.3333, 0.2243], ["H", 0.1667, 0.6667, 0.2467], ["H", 0.3333, 0.0, 0.2467], ["H", 0.1667, 0.1667, 0.2467], ["H", 0.3333, 0.5, 0.2467], ["H", 0.5, 0.8333, 0.2467], ["H", 0.5, 0.3333, 0.2467], ["H", 0.6667, 0.6667, 0.2467], ["H", 0.8333, 0.0, 0.2467], ["H", 0.6667, 0.1667, 0.2467], ["H", 0.8333, 0.5, 0.2467], ["H", 0.0, 0.8333, 0.2467], ["H", 0.0, 0.3333, 0.2467], ["O", 0.8164, 0.6417, 0.6049], ["O", 0.8281, 0.9489, 0.6525], ["O", 0.1381, 0.3137, 0.8346], ["O", 0.1781, 0.2826, 0.7243], ["O", 0.8195, 0.1877, 0.9629], ["O", 0.1352, 0.1536, 0.903], ["Si", 0.4428, 0.928, 0.7286], ["O", 0.7948, 0.1732, 0.911], ["O", 0.3838, 0.5396, 0.9209], ["O", 0.0195, 0.0061, 0.9657], ["Si", 0.6691, 0.7114, 0.8763], ["O", 0.8899, 0.6422, 0.8241], ["Si", 0.1303, 0.7742, 0.8933], ["O", 0.58, 0.8028, 0.8694], ["O", 0.6993, 0.9963, 0.8244], ["Si", 0.147, 0.1265, 0.7149], ["Si", 0.3096, 0.6912, 0.6433], ["O", 0.4969, 0.012, 0.6093], ["Si", 0.3491, 0.5077, 0.9531], ["Si", 0.547, 0.6141, 0.7957], ["Si", 0.2371, 0.0889, 0.8946], ["O", 0.3567, 0.3011, 0.655], ["O", 0.4643, 0.5606, 0.7132], ["O", 0.0392, 0.085, 0.687], ["O", 0.6113, 0.1643, 0.8024], ["O", 0.9726, 0.4952, 0.6066], ["O", 0.2697, 0.601, 0.7431], ["O", 0.9052, 0.5929, 0.6482], ["O", 0.811, 0.818, 0.6986], ["Si", 0.1533, 0.6491, 0.7313], ["O", 0.2764, 0.7787, 0.9003], ["O", 0.1595, 0.8268, 0.9674], ["O", 0.4778, 0.4748, 0.6092], ["O", 0.3431, 0.1966, 0.8696], ["O", 0.5953, 0.2851, 0.7545], ["O", 0.7922, 0.1125, 0.7722], ["Sr", 0.8998, 0.019, 0.9276], ["Si", 0.8537, 0.7661, 0.8151], ["Si", 0.8364, 0.3129, 0.8897], ["O", 0.2699, 0.8239, 0.7224], ["O", 0.5802, 0.1866, 0.9286], ["O", 0.0265, 0.8655, 0.6598], ["Si", 0.4939, 0.0096, 0.6433], ["O", 0.4622, 0.9902, 0.9643], ["Sr", 0.1671, 0.885, 0.7728], ["O", 0.3434, 0.6496, 0.9663], ["O", 0.5068, 0.637, 0.7642], ["O", 0.4578, 0.8456, 0.6516], ["Si", 0.0557, 0.6715, 0.8351], ["Si", 0.4351, 0.6524, 0.7355], ["O", 0.5202, 0.827, 0.7275], ["Si", 0.6293, 0.8395, 0.8369], ["Sr", 0.8591, 0.377, 0.7465], ["Si", 0.0226, 0.367, 0.8377], ["O", 0.5134, 0.7159, 0.8165], ["O", 0.1817, 0.7203, 0.6537], ["Si", 0.7524, 0.2601, 0.9398], ["Si", 0.653, 0.1893, 0.6879], ["O", 0.5716, 0.2865, 0.682], ["O", 0.1389, 0.9253, 0.881], ["Si", 0.0581, 0.7527, 0.6432], ["Sr", 0.4822, 0.819, 0.9244], ["O", 0.0745, 0.5324, 0.8268], ["Si", 0.8331, 0.9852, 0.6201], ["Sr", 0.5699, 0.3444, 0.8415], ["Sr", 0.5781, 0.6848, 0.6722], ["Sr", 0.8293, 0.9185, 0.7519], ["Si", 0.507, 0.1533, 0.7759], ["O", 0.528, 0.0517, 0.7059], ["O", 0.9881, 0.3556, 0.8723], ["O", 0.0149, 0.7151, 0.9204], ["O", 0.0346, 0.6598, 0.8688], ["O", 0.3018, 0.1468, 0.7017], ["O", 0.8646, 0.6736, 0.9655], ["O", 0.1164, 0.8111, 0.6105], ["O", 0.7579, 0.7719, 0.9039], ["O", 0.3168, 0.6771, 0.609], ["O", 0.8352, 0.1327, 0.609], ["Si", 0.3997, 0.1953, 0.6737], ["O", 0.9723, 0.915, 0.8017], ["O", 0.692, 0.3624, 0.6092], ["O", 0.3133, 0.0502, 0.9203], ["O", 0.2028, 0.3642, 0.9648], ["O", 0.6499, 0.1198, 0.6567], ["O", 0.06, 0.5396, 0.7074], ["O", 0.8099, 0.2669, 0.7004], ["O", 0.7232, 0.3083, 0.8683], ["O", 0.707, 0.3529, 0.9656], ["O", 0.0794, 0.0028, 0.7381], ["O", 0.3354, 0.1853, 0.607], ["Sr", 0.6831, 0.5282, 0.9266], ["O", 0.7639, 0.7941, 0.8429], ["Si", 0.7499, 0.1353, 0.803], ["Si", 0.9269, 0.9208, 0.6763], ["O", 0.6847, 0.847, 0.6072], ["O", 0.8413, 0.4082, 0.9189], ["O", 0.3754, 0.1843, 0.9666], ["O", 0.4511, 0.9946, 0.7596], ["O", 0.0174, 0.5437, 0.9652], ["Si", 0.8379, 0.5127, 0.619], ["Si", 0.3395, 0.3249, 0.6221], ["Si", 0.0193, 0.6899, 0.9533], ["O", 0.3787, 0.0573, 0.6546], ["O", 0.1693, 0.8221, 0.8216], ["O", 0.6678, 0.85, 0.9623], ["O", 0.3602, 0.1442, 0.7877], ["O", 0.3135, 0.5613, 0.6581], ["O", 0.4822, 0.4499, 0.8026], ["Si", 0.4282, 0.1021, 0.9453], ["O", 0.1943, 0.3267, 0.61], ["O", 0.7253, 0.7022, 0.7916], ["Sr", 0.0902, 0.3686, 0.6843], ["O", 0.4915, 0.5025, 0.9664], ["Sr", 0.4062, 0.3561, 0.7518], ["Sr", 0.2614, 0.3908, 0.881], ["Sr", 0.1818, 0.0918, 0.829], ["O", 0.5812, 0.5421, 0.8719], ["O", 0.8792, 0.2729, 0.8184], ["O", 0.9776, 0.9929, 0.6065], ["O", 0.0478, 0.6421, 0.7558]]}, "structure_after_r2scan": {"lattice_angstrom": [[9.228, 5.328, 0.0], [-9.228, 5.328, 0.0], [0.0, 0.0, 47.709]], "sites_fractional": [["Si", 0.9966, 0.496, 0.5729], ["Si", 0.1542, 0.8248, 0.577], ["Si", 0.9966, 0.9965, 0.5725], ["Si", 0.1695, 0.3292, 0.5761], ["Si", 0.3284, 0.6647, 0.5759], ["Si", 0.3315, 0.1631, 0.5736], ["Si", 0.4965, 0.4953, 0.5749], ["Si", 0.6649, 0.8314, 0.5732], ["Si", 0.4978, 0.9988, 0.5759], ["Si", 0.6677, 0.3338, 0.5746], ["Si", 0.8281, 0.6627, 0.5716], ["Si", 0.832, 0.1598, 0.575], ["C", 0.1635, 0.6647, 0.562], ["C", 0.3274, 0.993, 0.5632], ["C", 0.1652, 0.1637, 0.5609], ["C", 0.3313, 0.4989, 0.5623], ["C", 0.4965, 0.8314, 0.5625], ["C", 0.5, 0.3309, 0.5613], ["C", 0.6605, 0.6626, 0.5612], ["C", 0.8306, 0.9971, 0.5595], ["C", 0.6662, 0.1652, 0.5627], ["C", 0.8312, 0.4967, 0.5593], ["C", 0.9964, 0.8303, 0.5607], ["C", 0.0006, 0.3288, 0.563], ["Si", 0.1663, 0.667, 0.5221], ["Si", 0.3316, 0.9979, 0.5224], ["Si", 0.1663, 0.1665, 0.5215], ["Si", 0.3328, 0.4999, 0.5222], ["Si", 0.4991, 0.833, 0.5222], ["Si", 0.5006, 0.3333, 0.5217], ["Si", 0.6648, 0.6655, 0.5214], ["Si", 0.8327, 0.9997, 0.5209], ["Si", 0.6667, 0.1665, 0.5222], ["Si", 0.8327, 0.4991, 0.5208], ["Si", 0.0, 0.8329, 0.5214], ["Si", 0.0006, 0.3321, 0.5222], ["C", 0.1667, 0.5, 0.5086], ["C", 0.3333, 0.8333, 0.5086], ["C", 0.1667, 1.0, 0.5086], ["C", 0.3333, 0.3333, 0.5086], ["C", 0.5, 0.6667, 0.5086], ["C", 0.5, 0.1667, 0.5086], ["C", 0.6667, 0.5, 0.5086], ["C", 0.8333, 0.8333, 0.5086], ["C", 0.6667, 1.0, 0.5086], ["C", 0.8333, 0.3333, 0.5086], ["C", 0.0, 0.6667, 0.5086], ["C", 0.0, 0.1667, 0.5086], ["Si", 0.1667, 0.5, 0.4689], ["Si", 0.3333, 0.8333, 0.4689], ["Si", 0.1667, 1.0, 0.4689], ["Si", 0.3333, 0.3333, 0.4689], ["Si", 0.5, 0.6667, 0.4689], ["Si", 0.5, 0.1667, 0.4689], ["Si", 0.6667, 0.5, 0.4689], ["Si", 0.8333, 0.8333, 0.4689], ["Si", 0.6667, 1.0, 0.4689], ["Si", 0.8333, 0.3333, 0.4689], ["Si", 0.0, 0.6667, 0.4689], ["Si", 0.0, 0.1667, 0.4689], ["C", 0.1667, 0.6667, 0.4556], ["C", 0.3333, 0.0, 0.4556], ["C", 0.1667, 0.1667, 0.4556], ["C", 0.3333, 0.5, 0.4556], ["C", 0.5, 0.8333, 0.4556], ["C", 0.5, 0.3333, 0.4556], ["C", 0.6667, 0.6667, 0.4556], ["C", 0.8333, 0.0, 0.4556], ["C", 0.6667, 0.1667, 0.4556], ["C", 0.8333, 0.5, 0.4556], ["C", 0.0, 0.8333, 0.4556], ["C", 0.0, 0.3333, 0.4556], ["Si", 0.1667, 0.6667, 0.4161], ["Si", 0.3333, 0.0, 0.4161], ["Si", 0.1667, 0.1667, 0.4161], ["Si", 0.3333, 0.5, 0.4161], ["Si", 0.5, 0.8333, 0.4161], ["Si", 0.5, 0.3333, 0.4161], ["Si", 0.6667, 0.6667, 0.4161], ["Si", 0.8333, 0.0, 0.4161], ["Si", 0.6667, 0.1667, 0.4161], ["Si", 0.8333, 0.5, 0.4161], ["Si", 0.0, 0.8333, 0.4161], ["Si", 0.0, 0.3333, 0.4161], ["C", 1.0, 0.5, 0.403], ["C", 0.1667, 0.8333, 0.403], ["C", 0.0, 0.0, 0.403], ["C", 0.1667, 0.3333, 0.403], ["C", 0.3333, 0.6667, 0.403], ["C", 0.3333, 0.1667, 0.403], ["C", 0.5, 0.5, 0.403], ["C", 0.6667, 0.8333, 0.403], ["C", 0.5, 1.0, 0.403], ["C", 0.6667, 0.3333, 0.403], ["C", 0.8333, 0.6667, 0.403], ["C", 0.8333, 0.1667, 0.403], ["Si", 1.0, 0.5, 0.3633], ["Si", 0.1667, 0.8333, 0.3633], ["Si", 0.0, 0.0, 0.3633], ["Si", 0.1667, 0.3333, 0.3633], ["Si", 0.3333, 0.6667, 0.3633], ["Si", 0.3333, 0.1667, 0.3633], ["Si", 0.5, 0.5, 0.3633], ["Si", 0.6667, 0.8333, 0.3633], ["Si", 0.5, 1.0, 0.3633], ["Si", 0.6667, 0.3333, 0.3633], ["Si", 0.8333, 0.6667, 0.3633], ["Si", 0.8333, 0.1667, 0.3633], ["C", 0.1667, 0.6667, 0.3501], ["C", 0.3333, 0.0, 0.3501], ["C", 0.1667, 0.1667, 0.3501], ["C", 0.3333, 0.5, 0.3501], ["C", 0.5, 0.8333, 0.3501], ["C", 0.5, 0.3333, 0.3501], ["C", 0.6667, 0.6667, 0.3501], ["C", 0.8333, 0.0, 0.3501], ["C", 0.6667, 0.1667, 0.3501], ["C", 0.8333, 0.5, 0.3501], ["C", 0.0, 0.8333, 0.3501], ["C", 0.0, 0.3333, 0.3501], ["H", 0.1667, 0.6667, 0.3277], ["H", 0.3333, 0.0, 0.3277], ["H", 0.1667, 0.1667, 0.3277], ["H", 0.3333, 0.5, 0.3277], ["H", 0.5, 0.8333, 0.3277], ["H", 0.5, 0.3333, 0.3277], ["H", 0.6667, 0.6667, 0.3277], ["H", 0.8333, 0.0, 0.3277], ["H", 0.6667, 0.1667, 0.3277], ["H", 0.8333, 0.5, 0.3277], ["H", 0.0, 0.8333, 0.3277], ["H", 0.0, 0.3333, 0.3277], ["Si", 0.0045, 0.5069, 0.0001], ["Si", 0.1666, 0.8354, 0.0018], ["Si", 0.0037, 0.0027, 0.9988], ["Si", 0.1712, 0.3361, 0.9998], ["Si", 0.3361, 0.6668, 0.0012], ["Si", 0.3386, 0.1708, 0.0006], ["Si", 0.5028, 0.5022, 0.0012], ["Si", 0.669, 0.8393, 0.9959], ["Si", 0.4935, 0.9975, 0.9998], ["Si", 0.6754, 0.3375, 0.0002], ["Si", 0.8382, 0.6703, 0.0009], ["Si", 0.8304, 0.1688, 0.9984], ["C", 0.1711, 0.6694, 0.0139], ["C", 0.3325, 0.0019, 0.0137], ["C", 0.1713, 0.1707, 0.0127], ["C", 0.3358, 0.5012, 0.0144], ["C", 0.5016, 0.8356, 0.0121], ["C", 0.5064, 0.3373, 0.013], ["C", 0.6701, 0.6713, 0.0116], ["C", 0.8347, 0.0042, 0.0115], ["C", 0.6638, 0.165, 0.0125], ["C", 0.8374, 0.5034, 0.014], ["C", 0.0011, 0.8357, 0.0142], ["C", 0.0012, 0.3357, 0.0112], ["Si", 0.1673, 0.6669, 0.0531], ["Si", 0.3329, 0.0001, 0.053], ["Si", 0.1674, 0.1673, 0.0524], ["Si", 0.3336, 0.4999, 0.0532], ["Si", 0.5008, 0.8341, 0.0522], ["Si", 0.5014, 0.3341, 0.0527], ["Si", 0.6677, 0.6682, 0.052], ["Si", 0.833, 0.0005, 0.0516], ["Si", 0.6658, 0.1656, 0.0524], ["Si", 0.834, 0.5006, 0.053], ["Si", 0.9998, 0.8337, 0.053], ["Si", 1.0, 0.3333, 0.052], ["C", 0.1667, 0.5, 0.0659], ["C", 0.3333, 0.8333, 0.0659], ["C", 0.1667, 1.0, 0.0659], ["C", 0.3333, 0.3333, 0.0659], ["C", 0.5, 0.6667, 0.0659], ["C", 0.5, 0.1667, 0.0659], ["C", 0.6667, 0.5, 0.0659], ["C", 0.8333, 0.8333, 0.0659], ["C", 0.6667, 1.0, 0.0659], ["C", 0.8333, 0.3333, 0.0659], ["C", 0.0, 0.6667, 0.0659], ["C", 0.0, 0.1667, 0.0659], ["Si", 0.1667, 0.5, 0.1056], ["Si", 0.3333, 0.8333, 0.1056], ["Si", 0.1667, 1.0, 0.1056], ["Si", 0.3333, 0.3333, 0.1056], ["Si", 0.5, 0.6667, 0.1056], ["Si", 0.5, 0.1667, 0.1056], ["Si", 0.6667, 0.5, 0.1056], ["Si", 0.8333, 0.8333, 0.1056], ["Si", 0.6667, 1.0, 0.1056], ["Si", 0.8333, 0.3333, 0.1056], ["Si", 0.0, 0.6667, 0.1056], ["Si", 0.0, 0.1667, 0.1056], ["C", 0.1667, 0.6667, 0.1188], ["C", 0.3333, 0.0, 0.1188], ["C", 0.1667, 0.1667, 0.1188], ["C", 0.3333, 0.5, 0.1188], ["C", 0.5, 0.8333, 0.1188], ["C", 0.5, 0.3333, 0.1188], ["C", 0.6667, 0.6667, 0.1188], ["C", 0.8333, 0.0, 0.1188], ["C", 0.6667, 0.1667, 0.1188], ["C", 0.8333, 0.5, 0.1188], ["C", 0.0, 0.8333, 0.1188], ["C", 0.0, 0.3333, 0.1188], ["Si", 0.1667, 0.6667, 0.1583], ["Si", 0.3333, 0.0, 0.1583], ["Si", 0.1667, 0.1667, 0.1583], ["Si", 0.3333, 0.5, 0.1583], ["Si", 0.5, 0.8333, 0.1583], ["Si", 0.5, 0.3333, 0.1583], ["Si", 0.6667, 0.6667, 0.1583], ["Si", 0.8333, 0.0, 0.1583], ["Si", 0.6667, 0.1667, 0.1583], ["Si", 0.8333, 0.5, 0.1583], ["Si", 0.0, 0.8333, 0.1583], ["Si", 0.0, 0.3333, 0.1583], ["C", 1.0, 0.5, 0.1714], ["C", 0.1667, 0.8333, 0.1714], ["C", 0.0, 0.0, 0.1714], ["C", 0.1667, 0.3333, 0.1714], ["C", 0.3333, 0.6667, 0.1714], ["C", 0.3333, 0.1667, 0.1714], ["C", 0.5, 0.5, 0.1714], ["C", 0.6667, 0.8333, 0.1714], ["C", 0.5, 1.0, 0.1714], ["C", 0.6667, 0.3333, 0.1714], ["C", 0.8333, 0.6667, 0.1714], ["C", 0.8333, 0.1667, 0.1714], ["Si", 1.0, 0.5, 0.2111], ["Si", 0.1667, 0.8333, 0.2111], ["Si", 0.0, 0.0, 0.2111], ["Si", 0.1667, 0.3333, 0.2111], ["Si", 0.3333, 0.6667, 0.2111], ["Si", 0.3333, 0.1667, 0.2111], ["Si", 0.5, 0.5, 0.2111], ["Si", 0.6667, 0.8333, 0.2111], ["Si", 0.5, 1.0, 0.2111], ["Si", 0.6667, 0.3333, 0.2111], ["Si", 0.8333, 0.6667, 0.2111], ["Si", 0.8333, 0.1667, 0.2111], ["C", 0.1667, 0.6667, 0.2243], ["C", 0.3333, 0.0, 0.2243], ["C", 0.1667, 0.1667, 0.2243], ["C", 0.3333, 0.5, 0.2243], ["C", 0.5, 0.8333, 0.2243], ["C", 0.5, 0.3333, 0.2243], ["C", 0.6667, 0.6667, 0.2243], ["C", 0.8333, 0.0, 0.2243], ["C", 0.6667, 0.1667, 0.2243], ["C", 0.8333, 0.5, 0.2243], ["C", 0.0, 0.8333, 0.2243], ["C", 0.0, 0.3333, 0.2243], ["H", 0.1667, 0.6667, 0.2467], ["H", 0.3333, 0.0, 0.2467], ["H", 0.1667, 0.1667, 0.2467], ["H", 0.3333, 0.5, 0.2467], ["H", 0.5, 0.8333, 0.2467], ["H", 0.5, 0.3333, 0.2467], ["H", 0.6667, 0.6667, 0.2467], ["H", 0.8333, 0.0, 0.2467], ["H", 0.6667, 0.1667, 0.2467], ["H", 0.8333, 0.5, 0.2467], ["H", 0.0, 0.8333, 0.2467], ["H", 0.0, 0.3333, 0.2467], ["O", 0.8171, 0.6402, 0.6054], ["O", 0.8337, 0.9517, 0.6525], ["O", 0.1265, 0.2983, 0.8361], ["O", 0.1787, 0.2686, 0.7258], ["O", 0.8143, 0.1801, 0.9637], ["O", 0.1286, 0.1366, 0.9053], ["Si", 0.4381, 0.9076, 0.7311], ["O", 0.776, 0.1526, 0.9121], ["O", 0.3713, 0.532, 0.9209], ["O", 0.0144, 0.0018, 0.9661], ["Si", 0.6596, 0.6875, 0.8769], ["O", 0.8578, 0.6102, 0.8202], ["Si", 0.1057, 0.7494, 0.8918], ["O", 0.5708, 0.7805, 0.8712], ["O", 0.6841, 0.9689, 0.8257], ["Si", 0.1449, 0.1131, 0.7152], ["Si", 0.3131, 0.6836, 0.6441], ["O", 0.5022, 0.0104, 0.6098], ["Si", 0.3429, 0.5027, 0.9533], ["Si", 0.5061, 0.5855, 0.7974], ["Si", 0.2249, 0.0681, 0.8955], ["O", 0.3706, 0.3011, 0.6556], ["O", 0.4968, 0.5508, 0.7196], ["O", 0.0347, 0.0752, 0.6881], ["O", 0.5938, 0.1358, 0.8057], ["O", 0.9733, 0.4933, 0.6069], ["O", 0.2556, 0.5654, 0.7276], ["O", 0.9037, 0.5885, 0.6485], ["O", 0.8075, 0.8055, 0.6973], ["Si", 0.1442, 0.6331, 0.7287], ["O", 0.2506, 0.7474, 0.8964], ["O", 0.1541, 0.82, 0.9673], ["O", 0.4801, 0.472, 0.6098], ["O", 0.3273, 0.1727, 0.8701], ["O", 0.5838, 0.2653, 0.7588], ["O", 0.7774, 0.0927, 0.7739], ["Sr", 0.885, 0.9991, 0.9285], ["Si", 0.819, 0.7341, 0.8118], ["Si", 0.8241, 0.2938, 0.8908], ["O", 0.266, 0.8099, 0.7236], ["O", 0.5728, 0.1863, 0.9293], ["O", 0.0299, 0.8609, 0.6601], ["Si", 0.4974, 0.0027, 0.6436], ["O", 0.4596, 0.9867, 0.9648], ["Sr", 0.1537, 0.8614, 0.7729], ["O", 0.3388, 0.6454, 0.9666], ["O", 0.4179, 0.5787, 0.7693], ["O", 0.4577, 0.8391, 0.6519], ["Si", 0.0211, 0.6445, 0.8344], ["Si", 0.4217, 0.6235, 0.7364], ["O", 0.5103, 0.8023, 0.7339], ["Si", 0.6085, 0.8121, 0.8381], ["Sr", 0.8466, 0.3673, 0.7487], ["Si", 0.0077, 0.3468, 0.8392], ["O", 0.4821, 0.6899, 0.8193], ["O", 0.1807, 0.7085, 0.6541], ["Si", 0.7444, 0.2488, 0.9408], ["Si", 0.6515, 0.1696, 0.6904], ["O", 0.57, 0.2684, 0.6852], ["O", 0.1223, 0.9066, 0.8815], ["Si", 0.0602, 0.7466, 0.6435], ["Sr", 0.4586, 0.8068, 0.9233], ["O", 0.0478, 0.5091, 0.8281], ["Si", 0.8342, 0.9844, 0.6201], ["Sr", 0.5525, 0.3189, 0.843], ["Sr", 0.5772, 0.6304, 0.6738], ["Sr", 0.8224, 0.9126, 0.7504], ["Si", 0.4931, 0.1285, 0.7789], ["O", 0.5295, 0.0287, 0.7082], ["O", 0.9761, 0.3363, 0.8739], ["O", 0.0042, 0.6985, 0.9206], ["O", 0.9934, 0.6402, 0.868], ["O", 0.2978, 0.1329, 0.7014], ["O", 0.8603, 0.6677, 0.9659], ["O", 0.1197, 0.8076, 0.611], ["O", 0.7601, 0.7533, 0.903], ["O", 0.3173, 0.6664, 0.6099], ["O", 0.8347, 0.1314, 0.6093], ["Si", 0.4018, 0.1851, 0.6743], ["O", 0.9418, 0.8825, 0.799], ["O", 0.6922, 0.3604, 0.6096], ["O", 0.3067, 0.0288, 0.9205], ["O", 0.198, 0.3601, 0.9654], ["O", 0.6506, 0.1091, 0.6585], ["O", 0.0247, 0.5383, 0.7064], ["O", 0.8059, 0.2441, 0.7042], ["O", 0.7111, 0.2911, 0.8697], ["O", 0.7045, 0.3461, 0.9663], ["O", 0.0777, 0.9895, 0.7385], ["O", 0.3366, 0.1815, 0.6076], ["Sr", 0.678, 0.5109, 0.9271], ["O", 0.7389, 0.7595, 0.8416], ["Si", 0.7345, 0.1105, 0.805], ["Si", 0.9252, 0.9136, 0.6757], ["O", 0.6866, 0.8455, 0.6075], ["O", 0.8387, 0.3936, 0.9196], ["O", 0.3665, 0.1762, 0.9665], ["O", 0.44, 0.9739, 0.7618], ["O", 0.0129, 0.5377, 0.9659], ["Si", 0.8386, 0.5104, 0.619], ["Si", 0.3425, 0.3214, 0.6226], ["Si", 0.0133, 0.6817, 0.9536], ["O", 0.3813, 0.0496, 0.655], ["O", 0.1363, 0.7987, 0.8223], ["O", 0.662, 0.8445, 0.9624], ["O", 0.3446, 0.1164, 0.7906], ["O", 0.3191, 0.5567, 0.6603], ["O", 0.4655, 0.4284, 0.8064], ["Si", 0.421, 0.0943, 0.9456], ["O", 0.1976, 0.3239, 0.6108], ["O", 0.6831, 0.681, 0.7894], ["Sr", 0.0907, 0.3715, 0.6887], ["O", 0.486, 0.4985, 0.9663], ["Sr", 0.3908, 0.3277, 0.7559], ["Sr", 0.2534, 0.3712, 0.8819], ["Sr", 0.1561, 0.053, 0.8307], ["O", 0.5666, 0.5173, 0.8745], ["O", 0.8625, 0.2444, 0.8212], ["O", 0.979, 0.9924, 0.6067], ["O", 0.0675, 0.6166, 0.7584]]}, "definitions": "The barrier for holes is the channel's valence edge less the insulator's, and that for electrons is the insulator's conduction edge less the channel's. By our own rule, the glass's valence edge passes over one filled level for every 20 anions, which in oxides usually puts it 0.2 to 0.7 eV under the highest, and with nitrogen can put it further. Its conduction edge passes over up to as many empty levels that are spread over fewer than ten atoms.", "run_times": ["r²SCAN and HSE06 on the channel's crystal (8 atoms): 8 s on 16 vCPUs (Intel Xeon).", "melt, quench and vibrations of the glass with PET-MAD, 6 runs (108 atoms): 1,005 to 2,732 s each on 4 vCPUs (AMD EPYC, Intel Xeon).", "r²SCAN relaxation of the glass in the DFT code, 6 runs (108 atoms): 101 to 425 s each on 16 vCPUs (AMD EPYC, Intel Xeon).", "levels of the glass in the DFT code, once with HSE06 and twice with dielectric-dependent PBE0, 6 runs (108 atoms): 180 to 678 s each on 16 vCPUs (AMD EPYC, Intel Xeon).", "melt and quench of the insulator on the channel with PET-MAD, 10 runs (288 atoms): 872 to 1,787 s each on 16 vCPUs (AMD EPYC, Intel Xeon).", "r²SCAN relaxation of the stack in the DFT code, 10 runs (384 atoms): 221 to 599 s each on 16 vCPUs (AMD EPYC, Intel Xeon)."]}